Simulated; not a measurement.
{"material": "amorphous Nb₅₁Ti₂₇La₂₂ oxide", "family": "optical oxide films and glasses", "design": {"base": "Nb", "second": "Ti", "second_percent": 27, "third": "La", "third_percent": 22, "fourth": null, "fourth_percent": 0}, "nominal_atomic_percent": {"La": 7.0, "Nb": 16.22, "O": 68.2, "Ti": 8.59}, "method": "One cell of this glass, which learned potentials quenched from the melt and DFT then relaxed. One cell's values scatter about the glass's. Springs kept the hot anions from pairing. So fast a quench leaves more disorder than a real glass has, and the composition may really crystallise or unmix. VASP then calculated the cells in r²SCAN+rVV10 at one k-point, without spin. A cell counts as relaxed if no force is over 0.15 eV/Å. A learned potential proposes how the ions follow a strain or a field, and directions in which it slides are pinned. That can leave one cell's modulus a fifth too high. The moduli are Voigt's averages, an upper bound. Neighbours are counted within 1.32 times the cation's usual distance to its three nearest anions, and their means are over the cations. The mean bond length averages each kind of bond's median. The formation energy is from the elements' crystals and molecules, whose runs had their own cutoff and k-meshes, with no correction. The electrons' responses are plain r²SCAN's. The spectrum is of independent electrons on a finer mesh, with the empty bands raised by HSE06's shift. Tauc's line is fitted where α is 30,000 to 200,000 per cm, and no gap is given where it ends well below the cells' lowest transitions. The index is at 633 nm, from ε∞ in a finite field, with that spectrum's dispersion.", "check_against_measurements": {"summary": "Against measurements on dense films and bulk glasses of oxides and oxynitrides, this method's mean error, and its root-mean-square error in a change, were: density 1% low and 5% (45 cases); Young's modulus 18% low and 21% (29 cases); index 1% high and 3% (34 cases); dielectric constant κ 3% low and 37% (76 cases); Tauc gap 13% low and 23% (31 cases, and 1 with no value). Over amorphous materials of all sorts, they were 1% high and 2% for 50 bond lengths, and 1% high and 13% for 53 coordination numbers. No formation energy or thermal conductivity was compared.", "properties": {"density": {"bar": "met", "least_change_taken_as_resolved": "12%"}, "Young's modulus": {"bar": "missed, with an error in a change of 21% (23% among films), against a bar of 11% and 64% for predicting no change", "least_change_taken_as_resolved": "26%"}, "refractive index": {"bar": "missed, with an error in a change of 4.1% among films, against a bar of 3.5% and 19% for predicting no change", "least_change_taken_as_resolved": "7%"}, "dielectric constant κ": {"bar": "missed, with an error in a change of 37% (45% among films), against a bar of 15% and 90% for predicting no change", "least_change_taken_as_resolved": "57%"}, "Tauc gap": {"bar": "missed, with an error in a change of 23%, against a bar of 9% and 39% for predicting no change", "least_change_taken_as_resolved": "26%"}, "mean bond length": {"bar": "missed, with an error in a change of 2.7% among films, against a bar of 2% and 22% for predicting no change", "least_change_taken_as_resolved": "4%"}, "mean coordination number": {"bar": "missed, with an error in a change of 13% (15% among films), against a bar of 10% and 69% for predicting no change", "least_change_taken_as_resolved": "17%"}}}, "atoms_in_the_cell": {"La": 6, "Nb": 16, "O": 67, "Ti": 9}, "density_g_per_cm3": 4.806, "youngs_modulus_gpa": 92.193, "mean_coordination": 6.032, "mean_bond_length_angstrom": 2.09, "formation_energy_ev_per_atom": -3.184, "bulk_modulus_gpa": 96.066, "shear_modulus_gpa": 34.399, "failures": [], "structure_from_the_learned_potential": {"cubic_cell_side_angstrom": 11.016, "positions_angstrom": {"La": [[2.503, 4.993, 6.386], [3.198, 3.062, 0.105], [8.656, 7.121, 8.882], [10.029, 10.515, 5.707], [8.344, 1.356, 2.105], [9.054, 5.527, 2.067]], "Nb": [[3.17, 2.409, 3.506], [0.196, 3.541, 3.535], [4.187, 7.275, 3.692], [0.635, 5.038, 9.543], [4.325, 10.93, 1.541], [2.329, 0.936, 6.938], [0.13, 2.011, 8.806], [1.111, 8.052, 1.816], [2.865, 10.161, 4.438], [2.882, 7.177, 9.615], [6.82, 9.811, 0.03], [10.171, 6.971, 5.483], [0.72, 0.361, 2.166], [6.77, 3.944, 10.407], [6.993, 8.32, 5.883], [6.374, 0.214, 5.5]], "O": [[6.816, 8.142, 10.072], [2.322, 5.136, 10.389], [7.307, 5.728, 0.423], [1.393, 9.602, 3.177], [3.883, 6.327, 8.024], [8.051, 3.004, 0.263], [10.488, 0.537, 3.52], [2.902, 8.998, 9.291], [0.331, 5.113, 2.772], [1.595, 10.334, 5.85], [1.291, 6.498, 8.502], [6.532, 8.444, 1.492], [9.615, 5.771, 7.152], [7.751, 9.99, 4.831], [4.814, 10.109, 10.78], [10.495, 0.981, 0.925], [5.287, 4.252, 6.711], [7.157, 5.19, 8.97], [6.277, 0.112, 1.497], [8.851, 8.246, 6.621], [0.748, 3.058, 10.253], [2.768, 0.378, 0.348], [6.808, 4.252, 3.5], [6.049, 9.663, 6.712], [2.712, 0.496, 2.908], [6.772, 2.473, 8.948], [10.125, 5.616, 10.35], [3.999, 9.389, 2.542], [4.331, 1.519, 9.52], [3.095, 2.668, 7.394], [10.428, 3.588, 5.301], [0.561, 9.805, 0.875], [1.31, 2.334, 2.343], [4.031, 5.762, 4.612], [3.646, 10.914, 7.691], [9.341, 2.735, 8.26], [8.599, 10.195, 0.776], [5.727, 1.758, 6.517], [9.0, 6.293, 4.268], [4.735, 3.17, 4.225], [0.809, 6.158, 5.504], [1.961, 3.453, 4.586], [5.466, 3.919, 0.833], [3.329, 4.044, 2.331], [3.456, 8.497, 5.025], [0.397, 1.4, 6.943], [6.564, 6.926, 7.143], [7.291, 10.877, 9.563], [10.641, 8.596, 4.804], [1.706, 7.516, 0.135], [7.2, 1.646, 4.361], [5.163, 6.279, 2.202], [4.889, 4.071, 9.279], [9.96, 8.902, 9.693], [9.878, 0.638, 9.381], [0.471, 3.924, 7.915], [4.902, 10.793, 4.504], [6.034, 7.735, 4.415], [4.386, 1.814, 1.926], [9.528, 3.242, 2.724], [7.867, 3.801, 6.152], [8.127, 0.553, 6.944], [2.472, 7.148, 2.797], [10.459, 7.438, 1.917], [3.025, 1.171, 5.151], [1.673, 0.772, 8.997], [4.461, 6.913, 10.593]], "Ti": [[4.938, 2.567, 8.103], [8.106, 1.202, 8.564], [6.027, 7.045, 0.548], [10.116, 10.257, 10.752], [6.533, 3.267, 5.076], [5.131, 4.455, 2.607], [9.553, 3.99, 6.804], [5.559, 5.529, 7.914], [3.361, 10.828, 9.614]]}}, "structure_relaxed_by_dft": {"cubic_cell_side_angstrom": 10.972, "positions_angstrom": {"La": [[2.735, 5.059, 6.317], [3.247, 3.102, 0.035], [8.707, 7.147, 8.697], [10.015, 10.411, 5.7], [8.284, 1.379, 2.146], [8.62, 5.581, 2.484]], "Nb": [[3.056, 2.408, 3.48], [0.021, 3.529, 3.831], [4.134, 7.309, 3.484], [0.703, 5.025, 9.364], [4.299, 10.895, 1.572], [2.313, 0.952, 6.936], [0.154, 2.017, 8.83], [1.014, 7.929, 1.737], [2.849, 10.048, 4.45], [2.941, 7.149, 9.533], [6.792, 9.789, 0.002], [10.337, 6.96, 5.366], [0.698, 0.319, 2.197], [6.714, 3.944, 10.394], [7.258, 8.065, 5.467], [6.339, 0.02, 5.622]], "O": [[6.837, 8.124, 9.975], [2.397, 5.167, 10.28], [7.366, 5.655, 0.431], [1.442, 9.511, 3.105], [4.069, 6.402, 7.989], [7.88, 2.806, 0.224], [10.343, 0.428, 3.469], [2.897, 8.988, 9.25], [10.529, 5.329, 4.053], [1.598, 10.245, 5.85], [1.45, 6.457, 8.351], [6.631, 8.381, 1.453], [9.666, 5.641, 6.94], [7.784, 9.886, 4.721], [4.812, 10.066, 10.748], [10.552, 1.011, 0.88], [5.28, 4.237, 6.667], [7.17, 5.221, 8.938], [6.229, 0.111, 1.511], [9.18, 8.247, 6.576], [0.786, 3.125, 10.222], [2.767, 0.362, 0.373], [6.725, 4.166, 3.463], [6.263, 9.486, 6.663], [2.698, 0.468, 2.903], [6.762, 2.526, 8.814], [10.124, 5.661, 10.005], [4.031, 9.276, 2.512], [4.38, 1.504, 9.491], [3.098, 2.683, 7.374], [10.22, 2.846, 5.344], [0.423, 9.699, 0.932], [1.175, 2.318, 2.59], [4.151, 5.681, 4.342], [3.645, 10.869, 7.637], [9.301, 2.794, 8.288], [8.54, 10.241, 0.793], [5.693, 1.691, 6.486], [8.377, 6.827, 4.485], [4.613, 3.159, 4.283], [1.09, 6.559, 5.767], [1.866, 3.711, 4.54], [5.433, 3.97, 0.855], [3.246, 4.028, 2.286], [3.322, 8.326, 4.949], [0.378, 1.245, 7.02], [6.742, 6.849, 6.918], [7.253, 10.875, 9.508], [10.594, 8.494, 4.464], [1.668, 7.491, 0.07], [7.112, 1.569, 4.345], [5.234, 6.289, 2.133], [4.9, 4.063, 9.252], [9.901, 8.932, 9.628], [9.817, 0.691, 9.353], [0.524, 3.824, 7.806], [4.772, 10.69, 4.614], [5.869, 7.876, 4.298], [4.345, 1.832, 1.995], [9.575, 3.383, 2.573], [7.812, 3.776, 6.059], [8.125, 0.569, 6.889], [2.408, 7.031, 2.679], [10.443, 7.025, 1.859], [2.817, 1.289, 5.118], [1.735, 0.845, 9.037], [4.471, 6.95, 10.597]], "Ti": [[4.941, 2.566, 8.058], [8.067, 1.24, 8.518], [6.109, 7.01, 0.457], [10.04, 10.266, 10.713], [6.416, 3.105, 5.072], [5.001, 4.514, 2.721], [9.451, 3.869, 6.758], [5.713, 5.573, 7.795], [3.382, 10.788, 9.583]]}}, "run_times": ["melt and quench on the learned potential PET-MAD-S 1.6 (with VASP's single points, to correct its pressure), 6 runs (98 to 104 atoms): 8,110 to 8,867 s each on 4 vCPUs (AMD EPYC).", "r²SCAN+rVV10 relaxation in VASP, 6 runs (98 to 104 atoms): 389 to 2,774 s each on 16 vCPUs (AMD EPYC, Intel Xeon).", "r²SCAN response to a field in VASP, 4 runs (98 to 104 atoms): 3,684 to 5,912 s each on 16 vCPUs (AMD EPYC, Intel Xeon).", "r²SCAN response to a field in VASP (again, by damped steps, as the Born charges had missed their sum rule), 4 runs (98 to 104 atoms): 3,145 to 7,199 s each on 16 vCPUs (AMD EPYC, Intel Xeon).", "r²SCAN+rVV10 force constants in VASP, 4 runs (98 to 104 atoms): 823 to 1,535 s each on 16 vCPUs (AMD EPYC, Intel Xeon).", "r²SCAN+rVV10 elastic constants in VASP, 5 runs (98 to 104 atoms): 1,203 to 3,418 s each on 16 vCPUs (AMD EPYC, Intel Xeon).", "HSE06 levels in VASP, 4 runs (98 to 104 atoms): 333 to 599 s each on 16 vCPUs (AMD EPYC, Intel Xeon).", "r²SCAN optical spectrum in VASP, 4 runs (98 to 104 atoms): 897 to 1,058 s each on 16 vCPUs (AMD EPYC, Intel Xeon).", "r²SCAN+rVV10 elastic constants in VASP, with no result: 1,438 s on 16 vCPUs (Intel Xeon)."]}